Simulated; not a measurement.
{"material": "amorphous Si₇₃Al₁₇Ge₁₀ oxide", "nominal_atomic_percent": {"Al": 5.83, "Ge": 3.43, "O": 65.69, "Si": 25.04}, "how_its_cells_were_made": "The learned potential PET-MAD-S 1.6 cooled 6 melts of about 100 atoms (starting temperature 4200 to 4500 K) at 93 to 99 K/ps, with its pressure corrected to DFT's, to 45% of their starting temperature, and then to 300 K in a few ps. VASP, in r²SCAN+rVV10 without spin, then relaxed each glass's atoms and volume at 0 K. Springs kept the hot anions from pairing. So fast a quench leaves more disorder than a real glass has, and the composition may really crystallise or unmix.", "cell": "Number 4 of 6. One cell's values scatter about the glass's.", "atoms_in_the_cell": {"Al": 6, "Ge": 3, "O": 65, "Si": 25}, "structure": {"method": "A learned potential's quench, last relaxed in r²SCAN+rVV10 by our DFT code.", "cubic_cell_side_angstrom": 11.456, "positions_angstrom": {"Al": [[9.97, 3.31, 10.95], [1.01, 11.03, 1.68], [11.4, 7.96, 8.74], [3.05, 9.19, 9.34], [7.92, 1.39, 1.25], [3.07, 0.69, 11.14]], "Ge": [[4.93, 10.63, 7.18], [10.53, 6.6, 10.84], [7.81, 10.52, 5.58]], "O": [[4.58, 0.72, 7.94], [9.16, 9.52, 6.03], [5.39, 6.79, 3.28], [1.53, 1.82, 8.27], [10.02, 6.6, 1.0], [2.01, 6.39, 0.89], [1.13, 9.19, 9.09], [1.79, 1.79, 10.85], [5.16, 4.22, 0.95], [7.29, 10.25, 3.95], [10.98, 0.8, 6.73], [4.07, 2.14, 2.22], [5.29, 4.1, 3.51], [9.83, 5.06, 10.21], [6.72, 2.42, 1.93], [11.02, 3.06, 3.48], [8.55, 2.12, 10.93], [6.02, 9.04, 2.01], [9.53, 2.93, 6.32], [7.35, 11.22, 1.38], [2.01, 0.63, 6.1], [8.94, 1.15, 8.28], [10.98, 2.73, 9.7], [8.36, 3.62, 8.84], [6.6, 1.74, 9.19], [9.31, 5.05, 2.94], [7.81, 7.13, 2.33], [10.77, 5.02, 5.12], [8.8, 7.0, 5.74], [10.96, 8.17, 4.57], [0.48, 5.47, 2.8], [5.86, 5.09, 10.12], [0.6, 10.08, 0.25], [2.73, 0.27, 3.73], [10.73, 3.44, 0.99], [6.62, 10.37, 6.86], [4.39, 5.75, 5.4], [4.22, 9.39, 8.14], [3.1, 7.8, 10.33], [10.07, 7.92, 9.86], [0.51, 1.19, 1.84], [4.52, 5.54, 7.94], [0.72, 3.09, 6.23], [10.59, 4.8, 7.7], [3.14, 5.2, 10.17], [3.09, 5.48, 3.11], [6.26, 7.3, 6.84], [10.93, 7.84, 7.14], [0.08, 0.17, 9.63], [0.76, 6.58, 10.07], [0.46, 10.01, 2.93], [8.4, 6.18, 8.19], [2.6, 10.72, 10.14], [4.14, 10.62, 5.63], [8.46, 0.67, 5.69], [6.83, 5.06, 6.38], [4.39, 3.16, 9.0], [4.63, 1.1, 10.64], [7.75, 5.09, 0.68], [2.87, 11.42, 1.3], [9.39, 1.49, 2.09], [5.78, 6.79, 0.69], [1.74, 7.73, 3.21], [1.76, 9.6, 5.11], [5.14, 11.3, 2.84]], "Si": [[4.54, 5.51, 3.8], [5.4, 5.89, 6.63], [0.84, 8.88, 3.95], [2.34, 6.48, 10.77], [1.83, 6.28, 2.51], [8.71, 5.93, 1.75], [7.68, 6.44, 6.75], [4.46, 4.73, 9.33], [0.73, 1.7, 9.66], [10.79, 2.23, 2.09], [9.28, 4.91, 8.62], [3.77, 0.58, 2.55], [6.52, 10.49, 2.53], [8.12, 2.09, 9.31], [9.46, 1.36, 6.75], [5.35, 3.16, 2.17], [0.95, 10.43, 10.21], [0.95, 1.58, 6.8], [5.0, 1.67, 9.19], [6.23, 7.47, 2.09], [10.8, 3.94, 6.31], [6.16, 5.28, 0.24], [9.98, 8.13, 5.86], [2.64, 10.96, 5.15], [10.77, 4.65, 3.54]]}}, "density": {"method": "The volume that VASP's r²SCAN+rVV10 gave after the learned potential's quench.", "known_error": "It was 4% from the measured density (root mean square) in 45 oxide glasses and dense films.", "g_per_cm3": 2.34}, "thermal_conductivity": {"method": "Calculated by the harmonic theory of Allen and Feldman, in r²SCAN+rVV10 without spin, by our plane-wave PAW DFT code. That relaxed the cell's atoms again at its volume, to 0.003 eV/Å, and found its force constants by perturbation theory, at 500 eV and Γ. They were interpolated to 4×4×4 wavevectors, with the long-ranged forces of the Born charges. A mode's diffusivity sums its couplings to the others by the heat flux, and we gave that sum's delta function a Gaussian's standard deviation of 1.5 meV, which is four spacings of the lower half of the modes. The modes have Bose–Einstein statistics, and the structure is frozen at every temperature. Anharmonicity, the long free paths of sound waves, any electrons' heat and a film's interfaces are left out.", "known_error": "It usually reads low, and it failed its check on films. For about 55 bulk oxide glasses at room temperature, it gave a median 0.8 of the measured value, and 0.65 to 1.1 for eight in ten. About a quarter of those were measured as diffusivities, which we multiplied by our own heat capacities. For 19 oxide and nitride films the median was 0.8 too, but that range was 0.5 to 1.6, and it predicted the changes between one laboratory's films no better than assuming none. In–Zn and In–Ga–Zn oxides read 0.45 to 0.75, and no oxide of Hf or Zr could be checked. Other temperatures are nearly unchecked, and the cold values can be much lower still, as Si₃N₄'s was at 100 K.", "at_300_k_w_per_m_k": 0.834, "along_x_y_and_z_at_300_k_w_per_m_k": [0.837, 0.799, 0.865], "by_temperature_w_per_m_k": {"100 K": 0.437, "150 K": 0.595, "200 K": 0.702, "250 K": 0.777, "300 K": 0.834, "400 K": 0.911, "500 K": 0.959, "600 K": 0.991}}, "dielectric_response": {"method": "Perturbation theory in r²SCAN+rVV10 by our DFT code, on a shifted 2×2×2 mesh, with the ions' part from the harmonic modes at Γ. One soft mode can dominate that part in a cell.", "known_error": "These weren't themselves checked against measurements. In 356 oxide cells both constants were a median 2% above those of a method in VASP, whose static constant erred by about 25% against measured oxides. That one was 1.6 to 1.8 times too high for five of nine films with much La or Zr, and only 0.4 to 0.6 of the four highest measured constants, those of Nb₂O₅, SrTa₂O₆, LaLuO₃ and a bismuth borate.", "electronic_dielectric_constant": 2.2, "static_dielectric_constant": 4.17, "mean_born_charges_e": {"Al": 2.6, "Ge": 3.22, "O": -1.61, "Si": 3.18}}, "run_times": ["r²SCAN+rVV10 relaxation, perturbation theory with a field and Allen–Feldman sums in our DFT code (99 atoms): 419 s on 16 vCPUs (AMD EPYC)."]}